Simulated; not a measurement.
{"formula": "W2FeNi6", "space_group": "C2/m", "property": "magnetocrystalline anisotropy and orbital moments", "method": {"name": "r²SCAN with spin–orbit coupling, in the projected form, by second variation, summed by tetrahedra", "program": "dft", "known_error": "On 20 ferromagnetic metals in our tests, given their measured structures and orders, it had the measured easy direction for 16 and the anisotropy constant within a factor of two for 10, but another order can reverse its sign. r²SCAN has no unique form for spins that can tilt. On 60 random magnets with small cells, in the DFT code but with smearing, older PAW data and coarser k-meshes, the spin–orbit part in its multicollinear form, which we trust less, differed from the projected form's by a median of 21%, and had the other sign for 6. In the projected form, second variation came within 10% of self-consistent runs for 56 of the 58 of those that had both."}, "notes": ["With so heavy an element, second variation can be a third off a self-consistent result.", "The anisotropy is for 0 K, and includes the dipolar energy. We haven't tested the orbital moments against measurements.", "An element's sites are numbered as they come in the structure.", "The remaining notes are on the crystal's structure and ground state.", "r²SCAN puts the magnetic metals Cr, Fe and Co too low in energy beside many of their compounds, so one that has been made can seem unstable, most of all where that element is among its competing phases.", "r²SCAN can give a metal moments that are too large, or that the real one lacks, and can choose the wrong order."], "values": {"anisotropy_constant_MJ_per_m3": 0.44, "anisotropy_energy_meV_per_magnetic_atom": 0.29, "easy_axis": "[−0.21 0 1]", "hard_axis": "[0.83 0 1]", "direction_is_clear_of_the_k_point_error": true, "orbital_moments_μB": {"spins along [−0.21 0 1]": {"W": 0.003, "Fe": 0.062, "Ni1": 0.015, "Ni2": 0.0, "Ni3": 0.007}, "spins along b": {"W": 0.009, "Fe": 0.061, "Ni1": 0.017, "Ni2": 0.002, "Ni3": -0.004}}}, "structure": {"cell": {"a": 10.853, "b": 3.558, "c": 5.741, "beta": 108.81}, "sites": [["W", "4i", 0.4389, 0, 0.6761], ["Fe", "2a", 0, 0, 0], ["Ni", "4i", 0.1099, 0, 0.6678], ["Ni", "4i", 0.2238, 0, 0.3317], ["Ni", "4i", 0.3327, 0, 0.0013]], "relaxed_in": "r²SCAN", "starting_structure": "a calculated one from the Alexandria database"}, "ground_state": {"method": "r²SCAN", "program": "dft", "energy_above_hull_meV_per_atom": 145, "magnetic_order": "antiferromagnetic"}, "notes_on_the_results": {"notes": ["In the calculated order, spins are parallel out to 5.71 Å, and opposed in all of the Fe–Fe pairs at 5.74 Å and in all at 6.75 Å. The real crystal's pattern can be another.", "Spin–orbit coupling is added to the collinear state by second variation. In r²SCAN the spin moments within atomic spheres are W ±0.13, Fe ±2.14, Ni1 ±0.16, Ni2 ±0.05, Ni3 ±0.06 μB.", "The easiest direction is [−0.21 0 1]. Spins along b cost 0.287 meV per magnetic atom more, and along [0.83 0 1], the hardest, 0.557. The barrier between the first two is K = 0.44 MJ/m³, to within about 0.06 from the k-points and how they are summed.", "In meV per magnetic atom, the energy along b less that along [−0.21 0 1] is made of +0.227 from spin–orbit coupling in second variation with smearing, +0.073 from removing the smearing and −0.013 from the dipolar fields between the atoms (without a sample's shape). Half the change in each element's spin–orbit energy is W +0.165, Fe +0.065, Ni −0.022. That splits what two elements cause together equally between them, and would add up to the first part if second order were exact.", "Orbital moments are means over a site's atoms, projected on orthogonalised (Löwdin) atomic orbitals, in second variation, and positive where parallel to the atom's spin.", "The dipolar part is summed over the spin density of the run without spin–orbit coupling. It leaves out each atom's field on itself, taking an atom to be all the points that lie nearest to it.", "In its projected form, r²SCAN sees the spin density only along the direction that is being tested, so a tilt of the spins away from that direction has no exchange field.", "The finest k-mesh has 1,800 points. The directions' energies are summed on it by tetrahedra, which have no smearing but converge more slowly with the k-mesh. The density, the spin and orbital moments and the elements' shares have a Gaussian smearing of 0.1 eV. The PAW data and the cutoff, of 561 eV, are the defaults of the DFT code."]}, "run_times": {"this_property": ["r²SCAN single point (18 atoms, 225 k-points, spin-polarised): 31 s on 16 vCPUs (Intel Xeon).", "NumPy and SciPy, dipolar sum over the spin density: 5 s on 16 vCPUs (Intel Xeon).", "r²SCAN single point with force-theorem magnetic anisotropy, continued from the converged state (18 atoms, 225 k-points, 1,800-point k-mesh for the non-self-consistent bands, spin-polarised): 9.8 min on 16 vCPUs (Intel Xeon).", "Together these used 2.8 vCPU-hours."]}}